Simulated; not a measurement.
{"material": "amorphous BTaO₄ on GaN", "family": "amorphous insulators on GaN and silicon carbide", "design": {"channel": "GaN", "host": "Ta", "guest": "B", "share": 0.5, "nitrogen": 0}, "what": "one periodic stack of amorphous BTaO₄ and GaN(0001), with two interfaces", "formula": "Ga120Ta19B19H18N120O85", "method": "Quenched from the melt with the learned potential PET-MAD, and partly relaxed in r²SCAN with the channel's inner planes held. The barriers use this stack's line-up, HSE06 edges for the channel, and dielectric-dependent PBE0 edges for the vibrating glass. The channel is two mirrored halves, whose backs are capped with hydrogen and face each other across a gap.", "check_against_measurements": {"summary": "Barriers for holes were compared with 18 photoemission values from three groups, mostly of simple oxides on GaN. A change of insulator within one group's values was 0.63 eV off, against 1.03 eV for predicting no change, but among the metal oxides alone it was hardly better than predicting no change. Barriers for electrons failed the same check (1.6 eV off, no better than no change), and oxynitrides, the interface's own dipole and the other properties are unchecked.", "properties": {"barrier for holes": {"bar": "missed, with an error in a change of 0.63 eV, where 0.5 was allowed and predicting no change gives 1.03", "least_change_taken_as_resolved": "0.65 eV"}}, "failed": {"barrier for electrons": "an error in a change of 1.63 eV, against a bar of 0.50 and 1.60 for predicting no change"}}, "known_limit": "Against 12 measured cases on GaN and SiC, ten of this method's conduction edges were within about 0.8 eV, as often high as low. MgO's was about 3 eV too low, and that of an oxide of Al and Ti 1.5 eV too high. So a change in the barrier for electrons between insulators was no better than predicting none.", "caveats": ["By our own rule, a cell is partly crystallised if its cations' strongest Bragg peak is over half a perfect crystal's. Glassy ones have 0.15 to 0.4 of it, and some lie between.", "The hybrid's gaps of these glasses can miss those of real films by about 2 eV either way. Silica's is 9.9 eV against a measured 8.9 (Afanas'ev and Stesmans, 2000), and MgO's barriers on GaN are 2.3 eV for holes and 0.1 for electrons, against a measured 1.2 and 2.8 (Supardan and colleagues, 2019)."], "against_photoemission": "This very pair wasn't compared. In the check's Ta₂O₅ on GaN, the insulator's conduction edge over the channel's valence edge is 0.78 eV above one group's measured value, and the barrier for holes is 0.44 eV above one group's measured value. This design may miss by another amount.", "quench_ps": 13.8, "partly_crystallised": false, "strongest_bragg_peak_of_the_cations": 0.209, "barriers_ev": {"electrons": 1.701, "holes": 1.667}, "r2scan_gap_at_one_k_point_ev": 2.251, "largest_force_left_ev_angstrom": 0.076, "structure_from_learned_potential": {"lattice_angstrom": [[9.567, 5.524, 0.0], [-9.567, 5.524, 0.0], [0.0, 0.0, 45.79]], "sites_fractional": [["Ga", 0.9946, 0.4993, 0.6131], ["Ga", 0.162, 0.834, 0.612], ["Ga", 0.9936, 0.0009, 0.6133], ["Ga", 0.165, 0.3337, 0.6139], ["Ga", 0.3288, 0.6682, 0.6147], ["Ga", 0.3313, 0.1697, 0.6098], ["Ga", 0.4987, 0.4999, 0.6111], ["Ga", 0.6616, 0.8292, 0.6125], ["Ga", 0.4968, 0.0045, 0.6109], ["Ga", 0.6628, 0.3349, 0.6121], ["Ga", 0.8316, 0.6706, 0.6099], ["Ga", 0.8192, 0.1568, 0.6133], ["N", 0.1623, 0.6656, 0.5986], ["N", 0.329, 0.0, 0.5982], ["N", 0.1626, 0.167, 0.599], ["N", 0.3299, 0.5021, 0.5997], ["N", 0.495, 0.8349, 0.5999], ["N", 0.4974, 0.3344, 0.5969], ["N", 0.6616, 0.6661, 0.5964], ["N", 0.8266, 0.9971, 0.5985], ["N", 0.6642, 0.1682, 0.5975], ["N", 0.8301, 0.5, 0.5986], ["N", 0.0007, 0.8402, 0.598], ["N", 0.992, 0.3275, 0.6013], ["Ga", 0.1665, 0.6665, 0.5563], ["Ga", 0.3327, 0.9995, 0.5556], ["Ga", 0.1657, 0.1666, 0.5562], ["Ga", 0.333, 0.5007, 0.5566], ["Ga", 0.4992, 0.8329, 0.5566], ["Ga", 0.5004, 0.3341, 0.5552], ["Ga", 0.6658, 0.6667, 0.5551], ["Ga", 0.8324, 0.9994, 0.5561], ["Ga", 0.667, 0.1671, 0.5555], ["Ga", 0.833, 0.4997, 0.556], ["Ga", 0.0006, 0.8349, 0.5558], ["Ga", 0.9987, 0.3323, 0.5572], ["N", 0.0, 0.5, 0.5421], ["N", 0.1667, 0.8333, 0.5421], ["N", 0.0, 0.0, 0.5421], ["N", 0.1667, 0.3333, 0.5421], ["N", 0.3333, 0.6667, 0.5421], ["N", 0.3333, 0.1667, 0.5421], ["N", 0.5, 0.5, 0.5421], ["N", 0.6667, 0.8333, 0.5421], ["N", 0.5, 0.0, 0.5421], ["N", 0.6667, 0.3333, 0.5421], ["N", 0.8333, 0.6667, 0.5421], ["N", 0.8333, 0.1667, 0.5421], ["Ga", 0.0, 0.5, 0.4993], ["Ga", 0.1667, 0.8333, 0.4993], ["Ga", 0.0, 0.0, 0.4993], ["Ga", 0.1667, 0.3333, 0.4993], ["Ga", 0.3333, 0.6667, 0.4993], ["Ga", 0.3333, 0.1667, 0.4993], ["Ga", 0.5, 0.5, 0.4993], ["Ga", 0.6667, 0.8333, 0.4993], ["Ga", 0.5, 0.0, 0.4993], ["Ga", 0.6667, 0.3333, 0.4993], ["Ga", 0.8333, 0.6667, 0.4993], ["Ga", 0.8333, 0.1667, 0.4993], ["N", 0.1667, 0.6667, 0.4853], ["N", 0.3333, 1.0, 0.4853], ["N", 0.1667, 0.1667, 0.4853], ["N", 0.3333, 0.5, 0.4853], ["N", 0.5, 0.8333, 0.4853], ["N", 0.5, 0.3333, 0.4853], ["N", 0.6667, 0.6667, 0.4853], ["N", 0.8333, 1.0, 0.4853], ["N", 0.6667, 0.1667, 0.4853], ["N", 0.8333, 0.5, 0.4853], ["N", 0.0, 0.8333, 0.4853], ["N", 1.0, 0.3333, 0.4853], ["Ga", 0.1667, 0.6667, 0.4426], ["Ga", 0.3333, 1.0, 0.4426], ["Ga", 0.1667, 0.1667, 0.4426], ["Ga", 0.3333, 0.5, 0.4426], ["Ga", 0.5, 0.8333, 0.4426], ["Ga", 0.5, 0.3333, 0.4426], ["Ga", 0.6667, 0.6667, 0.4426], ["Ga", 0.8333, 1.0, 0.4426], ["Ga", 0.6667, 0.1667, 0.4426], ["Ga", 0.8333, 0.5, 0.4426], ["Ga", 0.0, 0.8333, 0.4426], ["Ga", 1.0, 0.3333, 0.4426], ["N", 0.0, 0.5, 0.4286], ["N", 0.1667, 0.8333, 0.4286], ["N", 0.0, 0.0, 0.4286], ["N", 0.1667, 0.3333, 0.4286], ["N", 0.3333, 0.6667, 0.4286], ["N", 0.3333, 0.1667, 0.4286], ["N", 0.5, 0.5, 0.4286], ["N", 0.6667, 0.8333, 0.4286], ["N", 0.5, 0.0, 0.4286], ["N", 0.6667, 0.3333, 0.4286], ["N", 0.8333, 0.6667, 0.4286], ["N", 0.8333, 0.1667, 0.4286], ["Ga", 0.0, 0.5, 0.3859], ["Ga", 0.1667, 0.8333, 0.3859], ["Ga", 0.0, 0.0, 0.3859], ["Ga", 0.1667, 0.3333, 0.3859], ["Ga", 0.3333, 0.6667, 0.3859], ["Ga", 0.3333, 0.1667, 0.3859], ["Ga", 0.5, 0.5, 0.3859], ["Ga", 0.6667, 0.8333, 0.3859], ["Ga", 0.5, 0.0, 0.3859], ["Ga", 0.6667, 0.3333, 0.3859], ["Ga", 0.8333, 0.6667, 0.3859], ["Ga", 0.8333, 0.1667, 0.3859], ["N", 0.1667, 0.6667, 0.3719], ["N", 0.3333, 1.0, 0.3719], ["N", 0.1667, 0.1667, 0.3719], ["N", 0.3333, 0.5, 0.3719], ["N", 0.5, 0.8333, 0.3719], ["N", 0.5, 0.3333, 0.3719], ["N", 0.6667, 0.6667, 0.3719], ["N", 0.8333, 1.0, 0.3719], ["N", 0.6667, 0.1667, 0.3719], ["N", 0.8333, 0.5, 0.3719], ["N", 0.0, 0.8333, 0.3719], ["N", 1.0, 0.3333, 0.3719], ["H", 0.3333, 1.0, 0.3496], ["H", 0.1667, 0.1667, 0.3496], ["H", 0.3333, 0.5, 0.3496], ["H", 0.5, 0.8333, 0.3496], ["H", 0.6667, 0.6667, 0.3496], ["H", 0.6667, 0.1667, 0.3496], ["H", 0.8333, 0.5, 0.3496], ["H", 0.0, 0.8333, 0.3496], ["H", 1.0, 0.3333, 0.3496], ["Ga", 0.996, 0.4937, 0.9958], ["Ga", 0.1685, 0.8396, 0.0016], ["Ga", 0.9982, 0.9989, 0.999], ["Ga", 0.1721, 0.3283, 0.996], ["Ga", 0.335, 0.6701, 0.9972], ["Ga", 0.3353, 0.1677, 0.9972], ["Ga", 0.5031, 0.503, 0.0009], ["Ga", 0.6691, 0.8388, 0.003], ["Ga", 0.5134, 0.0196, 0.0026], ["Ga", 0.6583, 0.3242, 0.0027], ["Ga", 0.8358, 0.669, 0.002], ["Ga", 0.8333, 0.1628, 0.0025], ["N", 0.1628, 0.6643, 0.0114], ["N", 0.34, 0.0062, 0.0141], ["N", 0.1691, 0.1639, 0.0128], ["N", 0.3329, 0.5014, 0.0121], ["N", 0.4997, 0.8408, 0.0129], ["N", 0.4962, 0.3342, 0.0145], ["N", 0.6671, 0.6692, 0.0156], ["N", 0.8355, 0.9998, 0.0166], ["N", 0.6764, 0.1732, 0.0182], ["N", 0.831, 0.4953, 0.0122], ["N", 0.9998, 0.8356, 0.0154], ["N", 0.006, 0.333, 0.0114], ["Ga", 0.1659, 0.6656, 0.0553], ["Ga", 0.3343, 0.0018, 0.0567], ["Ga", 0.1671, 0.1664, 0.0555], ["Ga", 0.3326, 0.4997, 0.0555], ["Ga", 0.4994, 0.8339, 0.0564], ["Ga", 0.4984, 0.3329, 0.0568], ["Ga", 0.6667, 0.6667, 0.0574], ["Ga", 0.8343, 0.9999, 0.0578], ["Ga", 0.6679, 0.167, 0.059], ["Ga", 0.8338, 0.4991, 0.0561], ["Ga", 0.9998, 0.8347, 0.0572], ["Ga", 0.0019, 0.3338, 0.0553], ["N", 0.0, 0.5, 0.0707], ["N", 0.1667, 0.8333, 0.0707], ["N", 0.0, 0.0, 0.0707], ["N", 0.1667, 0.3333, 0.0707], ["N", 0.3333, 0.6667, 0.0707], ["N", 0.3333, 0.1667, 0.0707], ["N", 0.5, 0.5, 0.0707], ["N", 0.6667, 0.8333, 0.0707], ["N", 0.5, 0.0, 0.0707], ["N", 0.6667, 0.3333, 0.0707], ["N", 0.8333, 0.6667, 0.0707], ["N", 0.8333, 0.1667, 0.0707], ["Ga", 0.0, 0.5, 0.1134], ["Ga", 0.1667, 0.8333, 0.1134], ["Ga", 0.0, 0.0, 0.1134], ["Ga", 0.1667, 0.3333, 0.1134], ["Ga", 0.3333, 0.6667, 0.1134], ["Ga", 0.3333, 0.1667, 0.1134], ["Ga", 0.5, 0.5, 0.1134], ["Ga", 0.6667, 0.8333, 0.1134], ["Ga", 0.5, 0.0, 0.1134], ["Ga", 0.6667, 0.3333, 0.1134], ["Ga", 0.8333, 0.6667, 0.1134], ["Ga", 0.8333, 0.1667, 0.1134], ["N", 0.1667, 0.6667, 0.1274], ["N", 0.3333, 1.0, 0.1274], ["N", 0.1667, 0.1667, 0.1274], ["N", 0.3333, 0.5, 0.1274], ["N", 0.5, 0.8333, 0.1274], ["N", 0.5, 0.3333, 0.1274], ["N", 0.6667, 0.6667, 0.1274], ["N", 0.8333, 1.0, 0.1274], ["N", 0.6667, 0.1667, 0.1274], ["N", 0.8333, 0.5, 0.1274], ["N", 0.0, 0.8333, 0.1274], ["N", 1.0, 0.3333, 0.1274], ["Ga", 0.1667, 0.6667, 0.1702], ["Ga", 0.3333, 1.0, 0.1702], ["Ga", 0.1667, 0.1667, 0.1702], ["Ga", 0.3333, 0.5, 0.1702], ["Ga", 0.5, 0.8333, 0.1702], ["Ga", 0.5, 0.3333, 0.1702], ["Ga", 0.6667, 0.6667, 0.1702], ["Ga", 0.8333, 1.0, 0.1702], ["Ga", 0.6667, 0.1667, 0.1702], ["Ga", 0.8333, 0.5, 0.1702], ["Ga", 0.0, 0.8333, 0.1702], ["Ga", 1.0, 0.3333, 0.1702], ["N", 0.0, 0.5, 0.1841], ["N", 0.1667, 0.8333, 0.1841], ["N", 0.0, 0.0, 0.1841], ["N", 0.1667, 0.3333, 0.1841], ["N", 0.3333, 0.6667, 0.1841], ["N", 0.3333, 0.1667, 0.1841], ["N", 0.5, 0.5, 0.1841], ["N", 0.6667, 0.8333, 0.1841], ["N", 0.5, 0.0, 0.1841], ["N", 0.6667, 0.3333, 0.1841], ["N", 0.8333, 0.6667, 0.1841], ["N", 0.8333, 0.1667, 0.1841], ["Ga", 0.0, 0.5, 0.2269], ["Ga", 0.1667, 0.8333, 0.2269], ["Ga", 0.0, 0.0, 0.2269], ["Ga", 0.1667, 0.3333, 0.2269], ["Ga", 0.3333, 0.6667, 0.2269], ["Ga", 0.3333, 0.1667, 0.2269], ["Ga", 0.5, 0.5, 0.2269], ["Ga", 0.6667, 0.8333, 0.2269], ["Ga", 0.5, 0.0, 0.2269], ["Ga", 0.6667, 0.3333, 0.2269], ["Ga", 0.8333, 0.6667, 0.2269], ["Ga", 0.8333, 0.1667, 0.2269], ["N", 0.1667, 0.6667, 0.2409], ["N", 0.3333, 1.0, 0.2409], ["N", 0.1667, 0.1667, 0.2409], ["N", 0.3333, 0.5, 0.2409], ["N", 0.5, 0.8333, 0.2409], ["N", 0.5, 0.3333, 0.2409], ["N", 0.6667, 0.6667, 0.2409], ["N", 0.8333, 1.0, 0.2409], ["N", 0.6667, 0.1667, 0.2409], ["N", 0.8333, 0.5, 0.2409], ["N", 0.0, 0.8333, 0.2409], ["N", 1.0, 0.3333, 0.2409], ["H", 0.3333, 1.0, 0.2631], ["H", 0.1667, 0.1667, 0.2631], ["H", 0.3333, 0.5, 0.2631], ["H", 0.5, 0.8333, 0.2631], ["H", 0.6667, 0.6667, 0.2631], ["H", 0.6667, 0.1667, 0.2631], ["H", 0.8333, 0.5, 0.2631], ["H", 0.0, 0.8333, 0.2631], ["H", 1.0, 0.3333, 0.2631], ["O", 0.7535, 0.0902, 0.6541], ["O", 0.4739, 0.1987, 0.6909], ["O", 0.7628, 0.8186, 0.7502], ["O", 0.9843, 0.4342, 0.7313], ["O", 0.9596, 0.4473, 0.9557], ["O", 0.5536, 0.6598, 0.9126], ["B", 0.6291, 0.0597, 0.6677], ["O", 0.8371, 0.8767, 0.9169], ["O", 0.0629, 0.8197, 0.9211], ["O", 0.7452, 0.1015, 0.9667], ["B", 0.7837, 0.0941, 0.8109], ["O", 0.7109, 0.3212, 0.922], ["Ta", 0.5302, 0.7625, 0.8183], ["O", 0.0967, 0.3568, 0.8252], ["O", 0.8715, 0.3228, 0.8703], ["B", 0.9726, 0.0705, 0.7896], ["B", 0.2358, 0.3514, 0.6795], ["O", 0.9992, 0.0154, 0.8138], ["B", 0.7653, 0.2058, 0.8577], ["Ta", 0.969, 0.4316, 0.8274], ["Ta", 0.9175, 0.7879, 0.8965], ["O", 0.0496, 0.1122, 0.7125], ["O", 0.1052, 0.5804, 0.8504], ["O", 0.4603, 0.1346, 0.8257], ["O", 0.693, 0.9914, 0.7486], ["O", 0.6402, 0.3045, 0.6511], ["O", 0.5254, 0.503, 0.6509], ["O", 0.6044, 0.0382, 0.6963], ["O", 0.1583, 0.8252, 0.6525], ["B", 0.7421, 0.9122, 0.7355], ["O", 0.4559, 0.0558, 0.914], ["O", 0.1658, 0.9144, 0.966], ["O", 0.9767, 0.0415, 0.652], ["O", 0.3332, 0.1963, 0.9545], ["O", 0.6127, 0.5238, 0.8546], ["O", 0.3768, 0.465, 0.739], ["Ta", 0.8199, 0.0366, 0.9382], ["O", 0.8411, 0.7687, 0.8557], ["B", 0.3574, 0.0143, 0.8387], ["B", 0.2278, 0.2214, 0.9418], ["O", 0.1833, 0.2201, 0.864], ["O", 0.5511, 0.1644, 0.7693], ["O", 0.367, 0.6801, 0.9578], ["B", 0.2431, 0.3967, 0.7292], ["O", 0.3038, 0.675, 0.6549], ["Ta", 0.9106, 0.0872, 0.6848], ["O", 0.89, 0.1291, 0.7912], ["O", 0.4807, 0.34, 0.9076], ["O", 0.2118, 0.7328, 0.7683], ["Ta", 0.5129, 0.2173, 0.9323], ["Ta", 0.0379, 0.6022, 0.7514], ["O", 0.1949, 0.7361, 0.9461], ["B", 0.5195, 0.1917, 0.661], ["O", 0.9615, 0.0407, 0.9623], ["Ta", 0.0323, 0.8892, 0.835], ["O", 0.1419, 0.2981, 0.7469], ["O", 0.1921, 0.3053, 0.9562], ["B", 0.1436, 0.8259, 0.9439], ["O", 0.3803, 0.5716, 0.8217], ["B", 0.0736, 0.1589, 0.7411], ["O", 0.2147, 0.4242, 0.7015], ["O", 0.3077, 0.2839, 0.6889], ["B", 0.3543, 0.8143, 0.7669], ["Ta", 0.6672, 0.6585, 0.6697], ["O", 0.8402, 0.4981, 0.8356], ["B", 0.0575, 0.6314, 0.8724], ["Ta", 0.9009, 0.3806, 0.9181], ["Ta", 0.2701, 0.3838, 0.8379], ["O", 0.7983, 0.6269, 0.6982], ["Ta", 0.729, 0.6421, 0.7332], ["O", 0.6571, 0.7011, 0.8083], ["O", 0.0282, 0.0648, 0.7633], ["O", 0.637, 0.4355, 0.8006], ["O", 0.83, 0.7042, 0.6479], ["O", 0.6797, 0.9661, 0.8152], ["O", 0.0537, 0.9858, 0.8766], ["O", 0.1757, 0.3365, 0.6535], ["O", 0.3815, 0.2692, 0.7611], ["O", 0.3747, 0.1777, 0.6493], ["O", 0.8432, 0.6884, 0.9623], ["B", 0.8802, 0.316, 0.7191], ["O", 0.8961, 0.6434, 0.7518], ["O", 0.2229, 0.9644, 0.8274], ["O", 0.5541, 0.5199, 0.962], ["O", 0.7542, 0.6139, 0.9072], ["O", 0.5872, 0.4652, 0.7456], ["O", 0.3563, 0.475, 0.8747], ["O", 0.01, 0.5568, 0.8981], ["O", 0.9129, 0.2514, 0.6972], ["O", 0.6437, 0.799, 0.6519], ["O", 0.5516, 0.1903, 0.9718], ["O", 0.3685, 0.7776, 0.9109], ["Ta", 0.7528, 0.6048, 0.8249], ["O", 0.9921, 0.4929, 0.7887], ["B", 0.1404, 0.1269, 0.886], ["O", 0.522, 0.8021, 0.8583], ["Ta", 0.525, 0.5104, 0.89], ["O", 0.3511, 0.3032, 0.8156], ["O", 0.9201, 0.2193, 0.9195], ["O", 0.3781, 0.9448, 0.86], ["O", 0.7487, 0.261, 0.7293], ["O", 0.0035, 0.5215, 0.6534], ["Ta", 0.1487, 0.6736, 0.6717], ["B", 0.4444, 0.3975, 0.7484], ["B", 0.3743, 0.2215, 0.6782], ["O", 0.9381, 0.7427, 0.8085], ["O", 0.1761, 0.1586, 0.9148], ["O", 0.5161, 0.0541, 0.6518], ["O", 0.656, 0.9651, 0.9132], ["O", 0.798, 0.2136, 0.8263], ["O", 0.0469, 0.7473, 0.8671], ["B", 0.3127, 0.731, 0.9381], ["O", 0.414, 0.9073, 0.7445], ["O", 0.7771, 0.9346, 0.7058], ["Ta", 0.5904, 0.077, 0.7371], ["O", 0.6853, 0.8357, 0.9626], ["Ta", 0.4851, 0.2605, 0.7947], ["Ta", 0.6887, 0.6837, 0.9438], ["Ta", 0.5063, 0.9235, 0.8871], ["O", 0.1255, 0.6834, 0.7124], ["O", 0.6513, 0.1022, 0.8683], ["O", 0.5982, 0.661, 0.7082], ["O", 0.4352, 0.8011, 0.788]]}, "structure_after_r2scan": {"lattice_angstrom": [[9.567, 5.524, 0.0], [-9.567, 5.524, 0.0], [0.0, 0.0, 45.79]], "sites_fractional": [["Ga", 0.997, 0.4996, 0.6134], ["Ga", 0.1643, 0.834, 0.6122], ["Ga", 0.9964, 0.0002, 0.613], ["Ga", 0.1675, 0.3328, 0.6147], ["Ga", 0.3313, 0.6682, 0.6146], ["Ga", 0.3341, 0.1697, 0.6105], ["Ga", 0.5014, 0.5004, 0.6118], ["Ga", 0.6647, 0.8302, 0.6126], ["Ga", 0.4999, 0.0044, 0.6108], ["Ga", 0.6659, 0.3349, 0.6122], ["Ga", 0.8333, 0.6702, 0.6102], ["Ga", 0.8231, 0.1579, 0.6131], ["N", 0.1648, 0.6659, 0.5986], ["N", 0.3319, 0.0005, 0.5985], ["N", 0.1658, 0.1672, 0.5992], ["N", 0.3318, 0.5013, 0.6002], ["N", 0.4976, 0.8348, 0.5999], ["N", 0.4998, 0.3348, 0.5974], ["N", 0.6635, 0.6662, 0.5967], ["N", 0.8296, 0.9976, 0.5984], ["N", 0.667, 0.1683, 0.5974], ["N", 0.8327, 0.5003, 0.5987], ["N", 0.0025, 0.8389, 0.5981], ["N", 0.9959, 0.3284, 0.6015], ["Ga", 0.1667, 0.6665, 0.5563], ["Ga", 0.3329, 0.9996, 0.5558], ["Ga", 0.1662, 0.1668, 0.5563], ["Ga", 0.3331, 0.5004, 0.5569], ["Ga", 0.4995, 0.8329, 0.5566], ["Ga", 0.5006, 0.3342, 0.5555], ["Ga", 0.666, 0.6666, 0.5553], ["Ga", 0.8326, 0.9994, 0.5561], ["Ga", 0.6674, 0.1673, 0.5555], ["Ga", 0.8333, 0.4998, 0.5561], ["Ga", 0.0008, 0.8347, 0.5558], ["Ga", 0.9994, 0.3325, 0.5572], ["N", 0.0, 0.5, 0.5421], ["N", 0.1667, 0.8333, 0.5421], ["N", 0.0, 0.0, 0.5421], ["N", 0.1667, 0.3333, 0.5421], ["N", 0.3333, 0.6667, 0.5421], ["N", 0.3333, 0.1667, 0.5421], ["N", 0.5, 0.5, 0.5421], ["N", 0.6667, 0.8333, 0.5421], ["N", 0.5, 0.0, 0.5421], ["N", 0.6667, 0.3333, 0.5421], ["N", 0.8333, 0.6667, 0.5421], ["N", 0.8333, 0.1667, 0.5421], ["Ga", 0.0, 0.5, 0.4993], ["Ga", 0.1667, 0.8333, 0.4993], ["Ga", 0.0, 0.0, 0.4993], ["Ga", 0.1667, 0.3333, 0.4993], ["Ga", 0.3333, 0.6667, 0.4993], ["Ga", 0.3333, 0.1667, 0.4993], ["Ga", 0.5, 0.5, 0.4993], ["Ga", 0.6667, 0.8333, 0.4993], ["Ga", 0.5, 0.0, 0.4993], ["Ga", 0.6667, 0.3333, 0.4993], ["Ga", 0.8333, 0.6667, 0.4993], ["Ga", 0.8333, 0.1667, 0.4993], ["N", 0.1667, 0.6667, 0.4853], ["N", 0.3333, 1.0, 0.4853], ["N", 0.1667, 0.1667, 0.4853], ["N", 0.3333, 0.5, 0.4853], ["N", 0.5, 0.8333, 0.4853], ["N", 0.5, 0.3333, 0.4853], ["N", 0.6667, 0.6667, 0.4853], ["N", 0.8333, 1.0, 0.4853], ["N", 0.6667, 0.1667, 0.4853], ["N", 0.8333, 0.5, 0.4853], ["N", 0.0, 0.8333, 0.4853], ["N", 1.0, 0.3333, 0.4853], ["Ga", 0.1667, 0.6667, 0.4426], ["Ga", 0.3333, 1.0, 0.4426], ["Ga", 0.1667, 0.1667, 0.4426], ["Ga", 0.3333, 0.5, 0.4426], ["Ga", 0.5, 0.8333, 0.4426], ["Ga", 0.5, 0.3333, 0.4426], ["Ga", 0.6667, 0.6667, 0.4426], ["Ga", 0.8333, 1.0, 0.4426], ["Ga", 0.6667, 0.1667, 0.4426], ["Ga", 0.8333, 0.5, 0.4426], ["Ga", 0.0, 0.8333, 0.4426], ["Ga", 1.0, 0.3333, 0.4426], ["N", 0.0, 0.5, 0.4286], ["N", 0.1667, 0.8333, 0.4286], ["N", 0.0, 0.0, 0.4286], ["N", 0.1667, 0.3333, 0.4286], ["N", 0.3333, 0.6667, 0.4286], ["N", 0.3333, 0.1667, 0.4286], ["N", 0.5, 0.5, 0.4286], ["N", 0.6667, 0.8333, 0.4286], ["N", 0.5, 0.0, 0.4286], ["N", 0.6667, 0.3333, 0.4286], ["N", 0.8333, 0.6667, 0.4286], ["N", 0.8333, 0.1667, 0.4286], ["Ga", 0.0, 0.5, 0.3859], ["Ga", 0.1667, 0.8333, 0.3859], ["Ga", 0.0, 0.0, 0.3859], ["Ga", 0.1667, 0.3333, 0.3859], ["Ga", 0.3333, 0.6667, 0.3859], ["Ga", 0.3333, 0.1667, 0.3859], ["Ga", 0.5, 0.5, 0.3859], ["Ga", 0.6667, 0.8333, 0.3859], ["Ga", 0.5, 0.0, 0.3859], ["Ga", 0.6667, 0.3333, 0.3859], ["Ga", 0.8333, 0.6667, 0.3859], ["Ga", 0.8333, 0.1667, 0.3859], ["N", 0.1667, 0.6667, 0.3719], ["N", 0.3333, 1.0, 0.3719], ["N", 0.1667, 0.1667, 0.3719], ["N", 0.3333, 0.5, 0.3719], ["N", 0.5, 0.8333, 0.3719], ["N", 0.5, 0.3333, 0.3719], ["N", 0.6667, 0.6667, 0.3719], ["N", 0.8333, 1.0, 0.3719], ["N", 0.6667, 0.1667, 0.3719], ["N", 0.8333, 0.5, 0.3719], ["N", 0.0, 0.8333, 0.3719], ["N", 1.0, 0.3333, 0.3719], ["H", 0.3333, 1.0, 0.3496], ["H", 0.1667, 0.1667, 0.3496], ["H", 0.3333, 0.5, 0.3496], ["H", 0.5, 0.8333, 0.3496], ["H", 0.6667, 0.6667, 0.3496], ["H", 0.6667, 0.1667, 0.3496], ["H", 0.8333, 0.5, 0.3496], ["H", 0.0, 0.8333, 0.3496], ["H", 1.0, 0.3333, 0.3496], ["Ga", 0.9964, 0.4921, 0.9962], ["Ga", 0.1681, 0.8408, 0.0016], ["Ga", 0.0012, 0.9969, 0.999], ["Ga", 0.1733, 0.327, 0.996], ["Ga", 0.334, 0.6683, 0.997], ["Ga", 0.3355, 0.1663, 0.9971], ["Ga", 0.5036, 0.502, 0.001], ["Ga", 0.6706, 0.8372, 0.0028], ["Ga", 0.5131, 0.0163, 0.0023], ["Ga", 0.6588, 0.322, 0.0027], ["Ga", 0.8363, 0.6672, 0.0025], ["Ga", 0.8336, 0.1607, 0.0023], ["N", 0.1628, 0.6648, 0.0112], ["N", 0.3411, 0.0054, 0.0138], ["N", 0.1704, 0.1633, 0.013], ["N", 0.3334, 0.5008, 0.012], ["N", 0.5, 0.8383, 0.0125], ["N", 0.4969, 0.3327, 0.0143], ["N", 0.6678, 0.6679, 0.0157], ["N", 0.8366, 0.9984, 0.0164], ["N", 0.676, 0.1703, 0.0181], ["N", 0.8312, 0.4931, 0.0124], ["N", 0.9987, 0.8331, 0.0162], ["N", 0.0066, 0.3314, 0.0113], ["Ga", 0.1657, 0.6657, 0.0552], ["Ga", 0.3344, 0.0018, 0.0566], ["Ga", 0.1671, 0.1662, 0.0556], ["Ga", 0.3326, 0.4995, 0.0554], ["Ga", 0.4994, 0.8337, 0.0562], ["Ga", 0.4984, 0.3328, 0.0567], ["Ga", 0.6668, 0.6667, 0.0574], ["Ga", 0.8344, 0.9998, 0.0576], ["Ga", 0.6679, 0.1669, 0.059], ["Ga", 0.8337, 0.4989, 0.0561], ["Ga", 0.9994, 0.8344, 0.0575], ["Ga", 0.0019, 0.3334, 0.0553], ["N", 0.0, 0.5, 0.0707], ["N", 0.1667, 0.8333, 0.0707], ["N", 0.0, 0.0, 0.0707], ["N", 0.1667, 0.3333, 0.0707], ["N", 0.3333, 0.6667, 0.0707], ["N", 0.3333, 0.1667, 0.0707], ["N", 0.5, 0.5, 0.0707], ["N", 0.6667, 0.8333, 0.0707], ["N", 0.5, 0.0, 0.0707], ["N", 0.6667, 0.3333, 0.0707], ["N", 0.8333, 0.6667, 0.0707], ["N", 0.8333, 0.1667, 0.0707], ["Ga", 0.0, 0.5, 0.1134], ["Ga", 0.1667, 0.8333, 0.1134], ["Ga", 0.0, 0.0, 0.1134], ["Ga", 0.1667, 0.3333, 0.1134], ["Ga", 0.3333, 0.6667, 0.1134], ["Ga", 0.3333, 0.1667, 0.1134], ["Ga", 0.5, 0.5, 0.1134], ["Ga", 0.6667, 0.8333, 0.1134], ["Ga", 0.5, 0.0, 0.1134], ["Ga", 0.6667, 0.3333, 0.1134], ["Ga", 0.8333, 0.6667, 0.1134], ["Ga", 0.8333, 0.1667, 0.1134], ["N", 0.1667, 0.6667, 0.1274], ["N", 0.3333, 1.0, 0.1274], ["N", 0.1667, 0.1667, 0.1274], ["N", 0.3333, 0.5, 0.1274], ["N", 0.5, 0.8333, 0.1274], ["N", 0.5, 0.3333, 0.1274], ["N", 0.6667, 0.6667, 0.1274], ["N", 0.8333, 1.0, 0.1274], ["N", 0.6667, 0.1667, 0.1274], ["N", 0.8333, 0.5, 0.1274], ["N", 0.0, 0.8333, 0.1274], ["N", 1.0, 0.3333, 0.1274], ["Ga", 0.1667, 0.6667, 0.1702], ["Ga", 0.3333, 1.0, 0.1702], ["Ga", 0.1667, 0.1667, 0.1702], ["Ga", 0.3333, 0.5, 0.1702], ["Ga", 0.5, 0.8333, 0.1702], ["Ga", 0.5, 0.3333, 0.1702], ["Ga", 0.6667, 0.6667, 0.1702], ["Ga", 0.8333, 1.0, 0.1702], ["Ga", 0.6667, 0.1667, 0.1702], ["Ga", 0.8333, 0.5, 0.1702], ["Ga", 0.0, 0.8333, 0.1702], ["Ga", 1.0, 0.3333, 0.1702], ["N", 0.0, 0.5, 0.1841], ["N", 0.1667, 0.8333, 0.1841], ["N", 0.0, 0.0, 0.1841], ["N", 0.1667, 0.3333, 0.1841], ["N", 0.3333, 0.6667, 0.1841], ["N", 0.3333, 0.1667, 0.1841], ["N", 0.5, 0.5, 0.1841], ["N", 0.6667, 0.8333, 0.1841], ["N", 0.5, 0.0, 0.1841], ["N", 0.6667, 0.3333, 0.1841], ["N", 0.8333, 0.6667, 0.1841], ["N", 0.8333, 0.1667, 0.1841], ["Ga", 0.0, 0.5, 0.2269], ["Ga", 0.1667, 0.8333, 0.2269], ["Ga", 0.0, 0.0, 0.2269], ["Ga", 0.1667, 0.3333, 0.2269], ["Ga", 0.3333, 0.6667, 0.2269], ["Ga", 0.3333, 0.1667, 0.2269], ["Ga", 0.5, 0.5, 0.2269], ["Ga", 0.6667, 0.8333, 0.2269], ["Ga", 0.5, 0.0, 0.2269], ["Ga", 0.6667, 0.3333, 0.2269], ["Ga", 0.8333, 0.6667, 0.2269], ["Ga", 0.8333, 0.1667, 0.2269], ["N", 0.1667, 0.6667, 0.2409], ["N", 0.3333, 1.0, 0.2409], ["N", 0.1667, 0.1667, 0.2409], ["N", 0.3333, 0.5, 0.2409], ["N", 0.5, 0.8333, 0.2409], ["N", 0.5, 0.3333, 0.2409], ["N", 0.6667, 0.6667, 0.2409], ["N", 0.8333, 1.0, 0.2409], ["N", 0.6667, 0.1667, 0.2409], ["N", 0.8333, 0.5, 0.2409], ["N", 0.0, 0.8333, 0.2409], ["N", 1.0, 0.3333, 0.2409], ["H", 0.3333, 1.0, 0.2631], ["H", 0.1667, 0.1667, 0.2631], ["H", 0.3333, 0.5, 0.2631], ["H", 0.5, 0.8333, 0.2631], ["H", 0.6667, 0.6667, 0.2631], ["H", 0.6667, 0.1667, 0.2631], ["H", 0.8333, 0.5, 0.2631], ["H", 0.0, 0.8333, 0.2631], ["H", 1.0, 0.3333, 0.2631], ["O", 0.7666, 0.0979, 0.6538], ["O", 0.4827, 0.196, 0.6914], ["O", 0.7872, 0.8347, 0.7499], ["O", 0.9994, 0.4372, 0.732], ["O", 0.9669, 0.4495, 0.9558], ["O", 0.5637, 0.662, 0.912], ["B", 0.6415, 0.0636, 0.6672], ["O", 0.8504, 0.8767, 0.9177], ["O", 0.0805, 0.8206, 0.9214], ["O", 0.7489, 0.1008, 0.9662], ["B", 0.795, 0.0927, 0.8108], ["O", 0.719, 0.3212, 0.9219], ["Ta", 0.5416, 0.7608, 0.8182], ["O", 0.1054, 0.3566, 0.8251], ["O", 0.8808, 0.3231, 0.8703], ["B", 0.9862, 0.0732, 0.7894], ["B", 0.2458, 0.3501, 0.68], ["O", 0.0098, 0.0164, 0.8137], ["B", 0.776, 0.205, 0.8577], ["Ta", 0.9778, 0.4314, 0.8274], ["Ta", 0.9291, 0.7856, 0.8974], ["O", 0.066, 0.1174, 0.7125], ["O", 0.1136, 0.579, 0.8506], ["O", 0.4667, 0.1291, 0.8235], ["O", 0.7028, 0.9957, 0.7486], ["O", 0.6445, 0.3054, 0.6512], ["O", 0.5251, 0.5059, 0.6519], ["O", 0.6167, 0.0423, 0.6959], ["O", 0.1632, 0.8254, 0.6526], ["B", 0.759, 0.9239, 0.7354], ["O", 0.4668, 0.0576, 0.9127], ["O", 0.1458, 0.9236, 0.968], ["O", 0.981, 0.0312, 0.652], ["O", 0.3399, 0.1961, 0.9544], ["O", 0.6197, 0.5258, 0.855], ["O", 0.3871, 0.4829, 0.74], ["Ta", 0.8255, 0.0361, 0.9382], ["O", 0.8515, 0.7677, 0.8564], ["B", 0.3662, 0.0103, 0.8372], ["B", 0.2348, 0.2215, 0.9419], ["O", 0.189, 0.2184, 0.8643], ["O", 0.5511, 0.1668, 0.7669], ["O", 0.3554, 0.6685, 0.9572], ["B", 0.2556, 0.4071, 0.729], ["O", 0.308, 0.6733, 0.6549], ["Ta", 0.9299, 0.0949, 0.6845], ["O", 0.9005, 0.1282, 0.7908], ["O", 0.4887, 0.3424, 0.908], ["O", 0.2234, 0.7341, 0.7683], ["Ta", 0.5205, 0.217, 0.9317], ["Ta", 0.0487, 0.6057, 0.7516], ["O", 0.253, 0.8063, 0.9511], ["B", 0.5258, 0.1904, 0.6611], ["O", 0.9652, 0.0446, 0.9629], ["Ta", 0.0406, 0.8893, 0.8353], ["O", 0.1553, 0.3055, 0.7463], ["O", 0.199, 0.3047, 0.9565], ["B", 0.1609, 0.8538, 0.9455], ["O", 0.3923, 0.5693, 0.8224], ["B", 0.0904, 0.166, 0.7409], ["O", 0.2294, 0.4302, 0.7008], ["O", 0.3229, 0.289, 0.6901], ["B", 0.3663, 0.8119, 0.7668], ["Ta", 0.6707, 0.6611, 0.6702], ["O", 0.8492, 0.4977, 0.8364], ["B", 0.0676, 0.6313, 0.8727], ["Ta", 0.9091, 0.381, 0.9181], ["Ta", 0.2772, 0.3821, 0.8383], ["O", 0.7997, 0.6241, 0.6985], ["Ta", 0.7438, 0.654, 0.7338], ["O", 0.667, 0.6981, 0.8077], ["O", 0.0489, 0.0747, 0.7636], ["O", 0.6461, 0.4315, 0.8019], ["O", 0.8314, 0.6992, 0.6484], ["O", 0.6916, 0.9643, 0.8154], ["O", 0.0629, 0.9843, 0.8771], ["O", 0.1751, 0.3191, 0.6546], ["O", 0.3908, 0.2852, 0.7613], ["O", 0.3803, 0.176, 0.6502], ["O", 0.8471, 0.6851, 0.9627], ["B", 0.8952, 0.3177, 0.7202], ["O", 0.9086, 0.6499, 0.752], ["O", 0.2299, 0.9607, 0.8274], ["O", 0.5571, 0.5231, 0.9621], ["O", 0.7654, 0.6143, 0.9079], ["O", 0.5983, 0.4864, 0.7487], ["O", 0.3577, 0.473, 0.8755], ["O", 0.0213, 0.5585, 0.8987], ["O", 0.9259, 0.2551, 0.6977], ["O", 0.6514, 0.8037, 0.6521], ["O", 0.5584, 0.1912, 0.9711], ["O", 0.3727, 0.7783, 0.9106], ["Ta", 0.7616, 0.6031, 0.8255], ["O", 0.0004, 0.4963, 0.789], ["B", 0.1474, 0.1251, 0.8863], ["O", 0.5333, 0.7993, 0.8584], ["Ta", 0.5281, 0.5102, 0.8898], ["O", 0.3597, 0.3002, 0.8167], ["O", 0.9261, 0.2185, 0.9194], ["O", 0.39, 0.9419, 0.8583], ["O", 0.7647, 0.2603, 0.7313], ["O", 0.0079, 0.5214, 0.6536], ["Ta", 0.1538, 0.6736, 0.6717], ["B", 0.4551, 0.4162, 0.75], ["B", 0.3842, 0.2217, 0.6791], ["O", 0.9458, 0.742, 0.809], ["O", 0.1811, 0.157, 0.9152], ["O", 0.5255, 0.0549, 0.6518], ["O", 0.6615, 0.9588, 0.9128], ["O", 0.8101, 0.212, 0.8265], ["O", 0.0568, 0.747, 0.8676], ["B", 0.3269, 0.7468, 0.9388], ["O", 0.4285, 0.905, 0.7446], ["O", 0.7935, 0.9471, 0.7057], ["Ta", 0.5983, 0.0791, 0.7362], ["O", 0.6904, 0.8347, 0.9625], ["Ta", 0.4908, 0.2618, 0.794], ["Ta", 0.6952, 0.6832, 0.9437], ["Ta", 0.5146, 0.9216, 0.8865], ["O", 0.1327, 0.6861, 0.7123], ["O", 0.6624, 0.1002, 0.8683], ["O", 0.612, 0.6753, 0.709], ["O", 0.4444, 0.7963, 0.7882]]}, "definitions": "The barrier for holes is the channel's valence edge less the insulator's, and that for electrons is the insulator's conduction edge less the channel's. By our own rule, the glass's valence edge passes over one filled level for every 20 anions, which in oxides usually puts it 0.2 to 0.7 eV under the highest, and with nitrogen can put it further. Its conduction edge passes over up to as many empty levels that are spread over fewer than ten atoms.", "run_times": ["r²SCAN and HSE06 on the channel's crystal (4 atoms): 11 s on 16 vCPUs (Intel Xeon).", "melt, quench and vibrations of the glass with PET-MAD, 6 runs (108 atoms): 2,777 to 2,928 s each on 4 vCPUs (AMD EPYC).", "r²SCAN relaxation of the glass in the DFT code, 6 runs (108 atoms): 196 to 463 s each on 16 vCPUs (AMD EPYC).", "levels of the glass in the DFT code, once with HSE06 and twice with dielectric-dependent PBE0, 6 runs (108 atoms): 207 to 938 s each on 16 vCPUs (AMD EPYC).", "melt and quench of the insulator on the channel with PET-MAD, 10 runs (291 atoms): 809 to 2,109 s each on 16 vCPUs (AMD EPYC, Intel Xeon).", "r²SCAN relaxation of the stack in the DFT code, 10 runs (381 atoms): 459 to 954 s each on 16 vCPUs (AMD EPYC, Intel Xeon)."]}